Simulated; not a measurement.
{"formula": "Ba3TiNb4O15", "space_group": "P4bm", "property": "effective masses", "method": {"name": "r²SCAN without spin–orbit coupling or phonons, as the bare bands' conductivity masses, averaged over each edge's carriers at 300 K", "program": "The DFT code and BoltzTraP2 26.3.1", "known_error": "We have no test on bands as narrow as its holes', whose masses depend strongly on the functional, and whose real carriers often hop as small polarons, while in our tests the electrons' masses of 12 semiconductors were 8% off HSE06's."}, "notes": ["A carrier's mass is the harmonic mean over directions.", "The distance to the next band is the least at one k-point, among the states within 0.1 eV of the edge.", "Values are capped at 50 mₑ. A heavier mass is only rough, and the interpolation's noise can make it far too light.", "The remaining notes are on the crystal's structure and ground state.", "The gap in r²SCAN is typically 20 to 30% too narrow, by our tests."], "structure": {"cell": {"a": 12.54, "c": 4.039}, "sites": [["Ba", "2a", 0, 0, 0], ["Ba", "4c", 0.1658, 0.6658, 0.0081], ["Ti", "2b", 0.5, 0, 0.5397], ["Nb", "8d", 0.0737, 0.217, 0.5176], ["O", "2b", 0.5, 0, 0.9691], ["O", "4c", 0.2803, 0.7803, 0.4802], ["O", "8d", 0.0057, 0.6553, 0.4801], ["O", "8d", 0.0667, 0.8589, 0.4799], ["O", "8d", 0.0787, 0.2076, 0.9796]], "relaxed_in": "r²SCAN", "starting_structure": "a calculated one from the Alexandria database"}, "values": {"electron_mass_mₑ": 1.3, "electron_masses_by_direction_mₑ": {"in the ab plane": 3.4, "along c": 0.6}, "electron_density_of_states_mass_mₑ": 3.6, "effective_density_of_conduction_states_at_300_K_per_cm3": 1.7e+20, "conduction_bottom_at": "X", "distance_to_the_next_conduction_band_eV": 0.0, "hole_mass_mₑ": 3.5, "hole_masses_by_direction_mₑ": {"in the ab plane": "over 50", "along c": 1.2}, "hole_density_of_states_mass_mₑ": 7.6, "effective_density_of_valence_states_at_300_K_per_cm3": 5.2e+20, "valence_top_at": "R", "distance_to_the_next_valence_band_eV": 0.0}, "ground_state": {"method": "r²SCAN", "program": "dft", "energy_above_hull_meV_per_atom": 12, "magnetic_order": "none"}, "notes_on_the_results": {"notes": ["Two bands meet at the conduction bottom, to within 5 meV.", "Holes, whose edge lies at R: 81 mₑ in the ab plane and 1.21 along c, with a harmonic mean of 3.52. Their density-of-states mass, with all bands and valleys, is 7.56 mₑ. Two bands meet at the edge, to within 5 meV."]}, "run_times": {"this_property": ["r²SCAN single point with band energies, 5 runs (46 atoms, 16 k-points): from 20 s (bands at 18 k-points) to 6.6 min (bands at 320 k-points) on 16 vCPUs, summing to 15 min.", "r²SCAN single point with band energies, 2 runs (46 atoms, 16 k-points): 37 s (bands at 2 k-points) and 38 s (bands at 3 k-points) on 4 vCPUs (Intel Xeon).", "BoltzTraP2, band interpolation and Boltzmann transport (46 atoms, 21 bands, 181 irreducible k-points): 8 s on 4 vCPUs (Intel Xeon).", "Together these used 4.1 vCPU-hours."]}}